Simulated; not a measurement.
{"formula": "MnInPuCl6", "space_group": "P-31c", "property": "relaxed structure and formation energy", "method": {"name": "r²SCAN+U (U = 1.7 eV on Mn and 1 eV on Pu)", "program": "dft", "known_error": "On 18 oxides and halides of Np and Pu in our tests, each left out of the fit of its elements' energies, it missed measured formation enthalpies by 0.04 eV per atom on average, but, partly against estimated enthalpies, it put some halides 0.05 to 0.27 too low."}, "notes": ["A learned potential took the relaxation's first steps, and DFT finished it. No distortion of lower symmetry was looked for, except any that an order of spins or orbitals brings, so the crystal may be unstable against one.", "The values with spin–orbit coupling rest on a further run, with no atom moved and the spins started along c. All the others leave it out.", "The hull is built from a list of measured and predicted phases of these elements, in the same method. Most of those were relaxed by a learned potential and then loosely by DFT, which in a few left the potential's cell as it was.", "The energies of the metals with a U, and of O₂, F₂ and Cl₂, each have a shift that is fitted to measured formation enthalpies.", "The density takes Pu's mass number as 244.", "The formation energy is relative to Mn's fitted energy, tetragonal In, Pu's fitted energy and Cl₂'s fitted energy.", "Our list of phases has no other structure of this formula, so none was compared.", "The moments on plutonium are the spins alone, without the orbital moment, which opposes the spin and is usually as large or larger. The real moments on plutonium, and their order, may be quite different, or they may vanish. With five 5f electrons plutonium's real moment is about 1 μB at most, and with six it is zero, so a larger spin here doesn't mean a larger real moment.", "Plutonium has no stable isotope, so this crystal is radioactive.", "The formation energy isn't corrected for spin–orbit coupling.", "In our tests on five chlorides and bromides, the gap in r²SCAN with a U was up to 1.5 eV too narrow.", "With spin–orbit coupling a gap in r²SCAN+U is usually too narrow, so it needn't be nearer the real one than the gap without.", "r²SCAN+U can choose the wrong magnetic order, or give one to a crystal that really has none."], "caution": "Some of these results are doubtful; see the notes after them.", "structure": {"cell": {"a": 6.906, "c": 13.63}, "sites": [["Mn", "2c", "1/3", "2/3", 0.25], ["In", "2b", 0, 0, 0], ["Pu", "2d", "2/3", "1/3", 0.25], ["Cl", "12i", 0.0201, 0.3778, 0.1412]], "relaxed_in": "r²SCAN+U (U = 1.7 eV on Mn and 1 eV on Pu)", "before_relaxation": {"source": "a calculated one from the Alexandria database", "space_group": "P-31c", "cell": {"a": 6.926, "c": 13.741}, "sites": [["Mn", "2c", "1/3", "2/3", 0.25], ["In", "2b", 0, 0, 0], ["Pu", "2d", "2/3", "1/3", 0.25], ["Cl", "12i", 0.0204, 0.3784, 0.1433]]}}, "values": {"formation_energy_eV_per_atom": -1.827, "energy_above_hull_meV_per_atom": 34, "band_gap_eV": 2.0, "gap_is_direct": false, "least_direct_gap_eV": 2.01, "density_g_per_cm3": 3.7, "volume_Å3_per_atom": 31.27, "magnetic_order": "antiferromagnetic", "kind_of_order_is_decided_in_this_method": true, "net_moment_μB_per_formula_unit": 0.0, "band_gap_with_spin_orbit_eV": 1.84, "dimensions_of_bonding": 3, "is_polar": false, "nearest_neighbours_Å": {"Mn–Cl": 2.56, "Pu–Cl": 2.74, "In–Cl": 3.19}, "neighbours": {"Mn": "6 Cl at 2.56 Å [MnCl₆ octahedron, angles 86 to 95°]", "In": "6 Cl at 3.19 Å [InCl₆ octahedron]", "Pu": "6 Cl at 2.74 Å [PuCl₆ octahedron, angles 79 to 95°]", "Cl": "1 Mn at 2.56 Å, 1 Pu at 2.74 Å and 1 In at 3.19 Å"}, "shortest_distances_of_other_pairs_Å": {"Mn–Pu": 3.99}, "lowest_mixture_of_other_formulas": [{"formula": "In2PuCl5", "space_group": "Pnma", "share_of_atoms": 0.444, "formation_energy_eV_per_atom": -1.728, "structure_is_from": "Alexandria"}, {"formula": "MnCl2", "space_group": "R-3m", "share_of_atoms": 0.333, "formation_energy_eV_per_atom": -1.637, "structure_is_from": "the Materials Project"}, {"formula": "PuCl3", "space_group": "P6_3/m", "share_of_atoms": 0.222, "formation_energy_eV_per_atom": -2.461, "structure_is_from": "the Materials Project"}], "energy_above_that_mixture_meV_per_atom": 34}, "notes_on_the_results": {"notes": ["Through its 6 Cl, Mn shares edges with 3 Pu, and corners with 6 In. Through its 6 Cl, In shares corners with 6 Mn and 6 Pu. Through its 6 Cl, Pu shares edges with 3 Mn, and corners with 6 In.", "An order of the f orbitals strains the crystal by up to 0.2% and shifts atoms by up to 0.02 Å, which is averaged out in the structure that is given.", "Occupations of the d and f shells' natural orbitals, out of 1 for each spin, with U = 1.7 eV on Mn and 1 eV on Pu: Mn, majority 1.00 × 3, 0.99 × 2 and minority 0.09 × 2, 0.02 × 3; Pu, majority 1.00, 0.99 × 4, 0.07, 0.06 and minority 0.05, 0.04, 0.03, 0.02, 0.01 × 2, 0.00. These 5f orbitals are found without spin–orbit coupling, which would mix them, so the real states are combinations of them.", "The electrons with a U may settle in several states, and this is the lowest that a search found in this cell. The orbitals with a U have less symmetry than the starting structure, and the atoms were free to follow.", "The band gap is indirect, from Γ to L. The least direct gap lies at M."]}, "run_times": {"relaxation_and_ground_state": ["The learned potential PET-OMat, first guess at the structure, which DFT may not use (18 atoms): 12 s on 4 vCPUs (Intel Xeon).", "r²SCAN+U single point, 16 runs (18 atoms, spin-polarised): from 39 s (8 k-points, light settings) to 7.2 min (32 k-points) on 4 vCPUs (Intel Xeon), summing to 35 min.", "r²SCAN+U single point, 16 runs (spin-polarised): from 26 s (36 atoms, 6 k-points, light settings) to 6.3 min (18 atoms, 32 k-points) on 16 vCPUs (Intel Xeon), summing to 22 min.", "r²SCAN+U search for the lowest filling of the orbitals, 3 runs (18 atoms, spin-polarised, light settings): from 76 s (9 k-points) to 30 min (12 k-points) on 4 vCPUs (Intel Xeon), summing to 51 min.", "r²SCAN+U single point, with its SCF unconverged (18 atoms, 32 k-points, spin-polarised): 14 min on 4 vCPUs (Intel Xeon).", "r²SCAN+U relaxation, 6 runs (18 atoms, spin-polarised): from 3.1 min (16 k-points, 4 steps) to 11 min (16 k-points, 10 steps) on 16 vCPUs (Intel Xeon), summing to 39 min.", "r²SCAN+U single point with band energies, 3 runs (18 atoms, spin-polarised): from 48 s (12 k-points, bands at 10 k-points) to 4.0 min (75 k-points, bands at 56 k-points) on 16 vCPUs (Intel Xeon), summing to 7.2 min.", "r²SCAN+U+SOC single point with band energies (18 atoms, 12 k-points, bands at 10 k-points): 5.2 min on 16 vCPUs (Intel Xeon).", "r²SCAN+U+SOC single point with band energies (18 atoms, 12 k-points, with a search for the band edges over many further k-points): 22 min on 32 vCPUs (Intel Xeon).", "Together these used 38 vCPU-hours."]}}